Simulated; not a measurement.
{"formula": "Na2TlPmI6", "space_group": "R3", "property": "orbital make-up of the electronic states", "method": {"name": "r²SCAN+rVV10, with Löwdin's projections of the states", "program": "our DFT code", "known_error": "In our tests on 61 crystals, our DFT code and VASP agreed within 0.05 eV on a centre and 1 point on a share nine times in ten, but another choice of orbitals often changes a share by 10 to 60% of itself, and typically moves a centre by 0.1 eV, or by 0.3 for an early metal's d and 0.7 for a metal's p."}, "notes": ["Our DFT code projects the states on free atoms' orbitals, made orthogonal by Löwdin's method, and our own script averages over energy, so counts and shares are approximate.", "A shell's centre is the mean energy of the middle 80% of its filled states, over all its element's atoms, and its marks are the means around their 10% and 90% points. Its count includes its share of the bonds, so a formally empty shell has one too.", "Energies are from the valence-band top, and states are counted down to −17 eV. A shell may have gaps between its marks, so its centre is a mean and needn't be a level. Weight in a distant band can pull a mark far out, and the centre too.", "The shares of the highest filled and the lowest empty state are means over any states that are degenerate with them. Those within 0.3 eV can differ, since a flatter band nearby can outweigh that state.", "The rest of the states lies in shells that aren't named, such as most elements' outer s, or in no orbital, as between the atoms. Most metals' empty p shells aren't projected on, so their neighbours' counts and shares take in part of that weight.", "The d shell of Pm is wide enough to take in part of the neighbours' states, so its weight in the filled states can be too high.", "These states are calculated without spin–orbit coupling, which would split I 5p and Tl 6p.", "The remaining notes are on the crystal's structure and ground state.", "Pm is calculated as trivalent, with its 4f electrons held in the core, so their moment and levels are left out. Its PAW file is pslibrary's, regenerated with an added f projector that was set by agreement with VASP.", "The gap in r²SCAN+rVV10 is usually too narrow, but the 4f levels that are left out, above all Pr's and Tb's, can really lie inside a wide gap, and make the real one narrower still.", "With spin–orbit coupling a gap in r²SCAN+rVV10 is usually too narrow, so it needn't be nearer the real one than the gap without.", "The ground state's values with spin–orbit coupling are our DFT code's without it, plus the changes that VASP finds in r²SCAN, since our DFT code can't add it with our PAW files that hold 4f electrons in the core."], "caution": "The crystal's structure or ground state is in some doubt; see the notes after the results.", "values": {"filled_shells": {"Tl 6s": {"electrons_per_atom": 2.0, "centre_eV": -3.81, "lower_mark_eV": -4.6, "upper_mark_eV": -0.2}, "Tl 6p": {"electrons_per_atom": 0.9, "centre_eV": null, "lower_mark_eV": null, "upper_mark_eV": -1.0}, "Pm 5d": {"electrons_per_atom": 1.8, "centre_eV": null, "lower_mark_eV": null, "upper_mark_eV": -1.1}, "I 5p": {"electrons_per_atom": 5.4, "centre_eV": -1.43, "lower_mark_eV": -2.5, "upper_mark_eV": -0.6}}, "shares_within_0.3_eV_of_the_valence_band_top_percent": {"I 5p": 79, "Tl 6s": 17, "Pm 5d": 2, "Tl 6p": 1, "the rest": 1}, "shares_within_0.3_eV_of_the_conduction_band_bottom_percent": {"Pm 5d": 77, "Tl 6p": 8, "I 5p": 7, "the rest": 7}, "shares_of_the_highest_filled_state_percent": {"I 5p": 82, "Tl 6s": 16, "Pm 5d": 1, "the rest": 2}, "shares_of_the_lowest_empty_state_percent": {"Pm 5d": 76, "Tl 6p": 13, "I 5p": 3, "the rest": 8}}, "structure": {"cell": {"a": 8.006, "c": 22.09}, "sites": [["Na", "3a", 0, 0, 0], ["Na", "3a", 0, 0, 0.4874], ["Tl", "3a", 0, 0, 0.1868], ["Pm", "3a", 0, 0, 0.6736], ["I", "9b", 0.0028, 0.3408, 0.4144], ["I", "9b", 0.0113, 0.6242, 0.2518]], "relaxed_in": "r²SCAN+rVV10", "starting_structure": "a calculated one from the Alexandria database"}, "ground_state": {"method": "r²SCAN+rVV10", "program": "our DFT code", "energy_above_hull_meV_per_atom": 38, "magnetic_order_without_4f_moments": "none"}, "notes_on_the_results": {"notes": ["Part of Tl 6p lies far down, among the s bands, which pull its lower mark down to −11.6 eV, and can pull its centre too, which comes out at −3.38 eV, so neither is given as a value.", "Part of Pm 5d lies far down, among the s bands, which pull its lower mark down to −9.3 eV, and can pull its centre too, which comes out at −2.42 eV, so neither is given as a value.", "The remaining notes are on the crystal's structure and ground state.", "The ground state's band edges weren't searched for again with spin–orbit coupling, so its gap with that may be too wide."]}, "run_times": {"this_property": ["Our DFT code, r²SCAN+rVV10 single point with density of states (10 atoms, 4×4×4 k-mesh, 9×9×9 k-mesh for the density of states): 55 s on 16 vCPUs (Intel Xeon)."]}}